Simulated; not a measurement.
{"formula": "VSe2", "space_group": "P-3m1", "property": "a calculation that gave no result", "of": "the optical frequencies, with the atoms that move in each", "method": {"name": "lattice dynamics at Γ, starting from the crystal as relaxed in r²SCANh", "program": "our DFT code", "in_general": "The harmonic frequencies at the zone centre of the primitive cell are calculated in the ground state's own method and magnetic order, for a metal or an insulator. They leave out the longitudinal shift, anharmonicity and the rest of the zone, so they can't show that a crystal is stable. Against 15 or more crystals' measurements, r²SCAN's and HSE06's highest frequency was typically 2 or 3% off, more if soft. Our DFT code gives the force constants, or VASP the forces on displaced atoms, from which our own scripts take them. The scripts impose the crystal's symmetry and the acoustic sum rule, and find the modes."}, "notes": ["Its times may leave out other runs that it had begun."], "structure": {"cell": {"a": 3.443, "c": 6.43}, "sites": [["V", "1a", 0, 0, 0], ["Se", "2d", "1/3", "2/3", 0.2373]], "relaxed_in": "r²SCANh", "starting_structure": "a calculated one from the Materials Project"}, "notes_on_the_results": {"notes": ["It was stopped before it finished."]}, "run_times": {"this_calculation": ["Our DFT code, r²SCANh finite-difference Γ-point phonons with their ground state, unfinished (6 atoms, 768 k-points, spin-polarised): 13 h on 32 vCPUs (AMD EPYC)."]}}